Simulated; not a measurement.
{"formula": "ZrTi2Co9", "space_group": "R-3m", "property": "magnetocrystalline anisotropy and orbital moments", "method": {"name": "r²SCAN with spin–orbit coupling, in the projected form, by second variation, summed by tetrahedra, without the spins' canting", "program": "dft", "known_error": "On 20 ferromagnetic metals in our tests, given their measured structures and orders, it had the measured easy direction for 16 and the anisotropy constant within a factor of two for 10, but another order can reverse its sign. r²SCAN has no unique form for spins that can tilt. On 60 random magnets with small cells, in the DFT code but with smearing, older PAW data and coarser k-meshes, the spin–orbit part in its multicollinear form, which we trust less, differed from the projected form's by a median of 21%, and had the other sign for 6."}, "notes": ["The anisotropy field is 2K/M, the magnetic hardness is √(K/μ₀M²), and the bound on the energy product is for a coercivity as large as that field.", "The anisotropy is for 0 K, and includes the dipolar energy. We haven't tested the orbital moments against measurements.", "The remaining notes are on the crystal's structure and ground state.", "r²SCAN puts the magnetic metals Cr, Fe and Co too low in energy beside many of their compounds, so one that has been made can seem unstable, most of all where that element is among its competing phases.", "r²SCAN can give a metal moments that are too large, or that the real one lacks, and can choose the wrong order."], "caution": "The crystal's structure or ground state is in some doubt; see the notes after the results.", "values": {"anisotropy_constant_MJ_per_m3": 1.01, "anisotropy_energy_meV_per_magnetic_atom": 0.087, "easy_axis": "c", "direction_is_clear_of_the_k_point_error": true, "anisotropy_field_T": 3.0, "magnetic_hardness_parameter": 1.34, "bound_on_the_energy_product_kJ_per_m3": 141, "spin_magnetisation_T": 0.84, "orbital_moments_μB": {"spins along c": {"Zr": -0.024, "Ti": -0.03, "Co1": 0.085, "Co2": 0.093, "Co3": 0.073}, "spins along a": {"Zr": -0.025, "Ti": -0.034, "Co1": 0.075, "Co2": 0.077, "Co3": 0.076}}}, "structure": {"cell": {"a": 4.754, "c": 23.136}, "sites": [["Zr", "3a", 0, 0, 0], ["Ti", "6c", 0, 0, 0.1419], ["Co", "3b", 0, 0, 0.5], ["Co", "6c", 0, 0, 0.3353], ["Co", "18h", 0.1634, 0.8366, 0.2478]], "relaxed_in": "r²SCAN", "starting_structure": "a calculated one from the Alexandria database"}, "ground_state": {"method": "r²SCAN", "program": "dft", "energy_above_hull_meV_per_atom": 50, "magnetic_order": "ferrimagnetic"}, "notes_on_the_results": {"notes": ["In the calculated order, spins are parallel out to 2.43 Å, and opposed in all of the Co3–Ti pairs at 2.71 Å and in none of the Co2–Co2 pairs at 2.75 Å. An element's sites are numbered as they come in the structure. The real crystal's pattern can be another.", "Spin–orbit coupling is added to the collinear state by second variation. In r²SCAN the spin moments within atomic spheres are Zr −0.40, Ti −0.84, Co1 1.70, Co2 1.66, Co3 1.65 μB. The magnetic atoms are taken to be those of Ti, Co1, Co2 and Co3.", "The easy axis is c. Spins at right angles to it, along a, cost 0.087 meV per magnetic atom more, so K = 1.01 MJ/m³, to within about 0.04 from the k-points and how they are summed.", "In meV per magnetic atom, the energy along a less that along c is made of +0.073 from spin–orbit coupling in second variation with smearing, +0.007 from removing the smearing and +0.006 from the dipolar fields between the atoms (without a sample's shape). Half the change in each element's spin–orbit energy is Zr +0.006, Ti −0.004, Co +0.070. That splits what two elements cause together equally between them, and would add up to the first part if second order were exact.", "Orbital moments are means over a site's atoms, projected on orthogonalised (Löwdin) atomic orbitals, in second variation, and positive where parallel to the atom's spin.", "The dipolar part is summed over the spin density of the run without spin–orbit coupling. It leaves out each atom's field on itself, taking an atom to be all the points that lie nearest to it. With touching spheres as the atoms, it would be +0.007 meV per magnetic atom, in place of +0.006.", "In its projected form, r²SCAN sees the spin density only along the direction that is being tested, so a tilt of the spins away from that direction has no exchange field. Symmetry lets the spins cant when they lie along some of these directions. The projected form leaves out the energy of that canting, which can exceed the whole anisotropy, and reverse its sign.", "By the DFT code's own check, the state without spin–orbit coupling may be unstable. No lower one was sought, and it could have another anisotropy.", "The finest k-mesh has 2,048 points. The directions' energies are summed on it by tetrahedra, which have no smearing but converge more slowly with the k-mesh. The density, the spin and orbital moments and the elements' shares have a Gaussian smearing of 0.1 eV. The PAW data and the cutoff, of 561 eV, are the defaults of the DFT code.", "The remaining notes are on the crystal's structure and ground state.", "Learned potentials relaxed some other structures of this formula and put them higher, and DFT didn't calculate them, so one may still be lower."]}, "run_times": {"this_property": ["r²SCAN single point (12 atoms, 256 k-points, spin-polarised): 59 s on 4 vCPUs (Intel Xeon).", "NumPy and SciPy, dipolar sum over the spin density: 14 s on 4 vCPUs (Intel Xeon).", "r²SCAN single point with force-theorem magnetic anisotropy, continued from the converged state (12 atoms, 256 k-points, 2,048-point k-mesh for the non-self-consistent bands, spin-polarised): 9.9 min on 4 vCPUs (Intel Xeon).", "Together these used 44 vCPU-minutes."]}}